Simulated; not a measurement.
{"formula": "YAgSnS3", "space_group": "Pnma", "property": "point defect", "of": {"defect": "Y vacancy"}, "method": {"name": "r²SCAN supercell at one k-point, searched from several starting structures in PBEsol, corrected for its size, and set against HSE06's band edges", "program": "VASP 6.6.1, with our DFT code for the band edges and the permittivity, and pydefect 0.10.1 for the correction"}, "notes": ["Only the nearest neighbours are listed, so longer bonds may be left out.", "The remaining notes are on the crystal's structure and ground state.", "r²SCAN puts Cu's and Ag's filled d levels too high, so such a compound's gap is typically 0.6 to 1.1 eV too narrow, and can close."], "caution": "Some of these results are doubtful; see the notes after them.", "structure": {"cell": {"a": 11.89, "b": 3.917, "c": 12.426}, "sites": [["Ag", "4c", 0.1962, 0.25, 0.1043], ["Y", "4c", 0.4881, 0.25, 0.8498], ["Sn", "4c", 0.3314, 0.25, 0.4135], ["S", "4c", 0.0153, 0.25, 0.1938], ["S", "4c", 0.252, 0.25, 0.7967], ["S", "4c", 0.3926, 0.25, 0.05]], "relaxed_in": "r²SCAN", "starting_structure": "a calculated one from the Open Quantum Materials Database"}, "values": {"host_band_gap_eV": 1.81, "stable_charges": [1, -1, -3], "further_charges_may_be_stable": true, "transition_levels": [{"charges": "+1/-1", "above_valence_band_eV": 0.28, "below_conduction_band_eV": 1.53}, {"charges": "-1/-3", "above_valence_band_eV": 0.42, "below_conduction_band_eV": 1.39}], "formation_energy_with_fermi_level_at_valence_band_top_eV": {"+1": 1.83, "-1": 2.4, "-3": 3.23}, "formation_energy_with_fermi_level_in_mid_gap_eV": 0.52, "growth_for_these_energies": {"favours_the_defect": "most", "chemical_potentials_from_elements_at_0_K_eV": {"Y": -5.28}, "in_equilibrium_with": ["the phases into which the crystal would decompose, in its place", "solid Sn₂S₃ from the Materials Project", "solid Y₂S₃ (structure by analogy)", "solid SnS₂ from the Materials Project"]}, "opposite_growth": {"chemical_potentials_from_elements_at_0_K_eV": {"Y": -5.26}, "in_equilibrium_with": ["the phases into which the crystal would decompose, in its place", "solid Sn₂S₃ from the Materials Project", "solid Y₂S₃ (structure by analogy)", "solid SnS from the Materials Project"], "adds_to_formation_energy_eV": 0.02}}, "ground_state": {"method": "r²SCAN", "program": "our DFT code", "energy_above_hull_meV_per_atom": 49, "magnetic_order": "none"}, "notes_on_the_results": {"notes": ["Charges from +1 to −3 were calculated, in a supercell of 72 atoms whose images lie 11.8 Å apart. There, at one mean-value k-point, away from Γ, VASP relaxed 36 defect structures with PBEsol, and then, with r²SCAN, the best at each charge that the defect held. A relaxation stops, often at its first step in the second functional, once it is predicted to gain under 4 meV more in the first or 8 meV in the second, and that gain is counted. One that runs out of steps may have up to 50 meV left. The size correction (after Kumagai and Oba) uses a static permittivity taken as 13 to 36 by axis. In our DFT code's perturbation theory with r²SCAN a polar vibration is too near zero in frequency to fix the permittivity, and that vibration is taken as real and very soft.", "Aligned by the mean electrostatic potential, HSE06's valence-band top lies 0.28 eV below r²SCAN's, and its conduction-band bottom 0.16 eV above r²SCAN's, whose gap is 1.37 eV with the supercell's settings. These values leave out spin–orbit coupling, which hardly changes the ground state's gap. Unless it is said below, a deep level stays put while those edges move, so its depth changes by that edge's shift.", "The level (+1/−1) takes more than one electron at once (negative U), and there the charge 0 lies 0.25 eV higher by a hydrogen-like estimate. The level (−1/−3) is where those two charges cross, but the charge −2 may be stable between them, since no state was found that holds its hole, but with a calculated band mass of 1 free-electron masses that would be bound too tightly for a hydrogen-like model. The charge of −1 may not be stable at all, since the state at a charge of −2 may lie lower.", "At a charge of −3, its 6 nearest S (at first 2.72 to 2.88 Å away) move by up to 0.6 Å outwards and 0.2 Å inwards. At a charge of −1, one S atom nearby moves 1.8 Å, and then has 1 S at 2.10 Å. At a charge of +1, one S atom nearby moves 3.3 Å, into the empty site, and then has 2 S at 2.09 to 2.18 Å.", "These energies put the crystal 49 meV per atom above its competing phases of other formulas, so it is taken as level with them, which narrows the chemical potentials' range or fixes them.", "At a charge of +1 and −1 at least one starting structure didn't settle, or rearranged the whole cell, and is left out. At a charge of −1 or above, the vacancy's holes can bond the anions around it in many ways. So further starting structures brought those anions together, or moved one towards the empty site. The most promising new structures, if any, were also relaxed in r²SCAN, and count where it finds them clearly lower. A still lower one isn't ruled out.", "These further numbers aren't settled. With a calculated band mass of 1 free-electron masses, a hydrogen-like model would bind the hole at a charge of −2 by roughly 0.32 eV, though it doesn't hold for so tight an orbit.", "With the Fermi level less than 0.73 eV below the conduction-band bottom its energy is below zero, so it would form until it had pushed the Fermi level back."], "on_the_method": {"known_error": "This sort of defect wasn't checked systematically, but donors' levels deeper than 0.1 eV were 0.4 eV from measured ones on average, and anion vacancies' 0.6 eV; formation energies were 0.5 eV off for Schottky and Frenkel pairs, nearly all in halides, and a like calculation of neutral oxygen vacancies was 0.8 eV off."}}, "run_times": {"this_property": ["Our DFT code, r²SCAN single point (24 atoms, 20 k-points): 13 s on 4 vCPUs (AMD EPYC).", "Our DFT code, HSE06 single point with band energies (24 atoms, 32 k-points, bands at 2 k-points): 3.8 min on 32 vCPUs (AMD EPYC).", "Our DFT code, r²SCAN single point with band energies (24 atoms, 32 k-points, bands at 4 k-points): 23 s on 4 vCPUs (AMD EPYC).", "Our DFT code, r²SCAN DFPT Γ-point phonons, permittivity and Born charges with their ground state (24 atoms, 40 k-points, further k-points of its own for the field's response): 3.5 min on 16 vCPUs (AMD EPYC).", "Our DFT code, r²SCAN DFPT Γ-point phonons with their ground state (24 atoms, 162 k-points): 3.9 min on 16 vCPUs (AMD EPYC).", "pydefect, finite-size charge corrections, 38 runs: 2 to 4 s each on 4 vCPUs, summing to 88 s.", "Its runs, timed or not, include those on the perfect crystal, and any on an element, but not those behind its hull of competing phases."]}}